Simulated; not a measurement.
{"formula": "Ca2GeSe4", "space_group": "P2_1", "property": "Bader charges", "method": {"name": "r²SCAN+rVV10, with Bader's analysis of the density", "program": "our DFT code", "known_error": "In our tests on over 100 crystals, our DFT code's and VASP's mean charges of an element differed by 0.01 e in the median, and by about 0.3 e at most, in perchlorates, where our DFT code's match a calculation with all the electrons."}, "notes": ["A Bader charge is not an oxidation state: in a salt it's usually smaller, and in an alloy it also counts how the atoms share the space.", "Our own script averages the atoms' charges, and gives any maximum of the density on a bond between two like atoms of a non-metal or metalloid to those atoms.", "The remaining notes are on the crystal's structure and ground state.", "The gap in r²SCAN+rVV10 is typically 20 to 30% too narrow, by our tests."], "caution": "The crystal's structure or ground state is in some doubt; see the notes after the results.", "structure": {"cell": {"a": 6.794, "b": 7.039, "c": 7.92, "beta": 107.35}, "sites": [["Ca", "2a", 0.2267, 0, 0.0559], ["Ca", "2a", 0.2432, 0.0226, 0.5604], ["Ge", "2a", 0.2372, 0.4642, 0.8097], ["Se", "2a", 0.0229, 0.7289, 0.2616], ["Se", "2a", 0.0268, 0.7361, 0.7545], ["Se", "2a", 0.4335, 0.3992, 0.1012], ["Se", "2a", 0.4346, 0.4162, 0.6151]], "relaxed_in": "r²SCAN+rVV10", "starting_structure": "a calculated one from the Open Quantum Materials Database"}, "values": {"mean_charges_e": {"Ca": 1.52, "Ge": 1.02, "Se": -1.02}, "mean_basin_volumes_Å3": {"Ca": 14.3, "Ge": 14.6, "Se": 34.4}}, "ground_state": {"method": "r²SCAN+rVV10", "program": "our DFT code", "energy_above_hull_meV_per_atom": 58, "magnetic_order": "none"}, "notes_on_the_results": {"notes": ["The remaining notes are on the crystal's structure and ground state.", "Another structure of this formula, one built by analogy with a form of Ca₂SiSe₄, in space group Pnma, lies 38 meV per atom below the crystal."]}, "run_times": {"this_property": ["Our DFT code, r²SCAN+rVV10 single point with Bader charges (14 atoms, 120 k-points): 25 s on 16 vCPUs (AMD EPYC)."]}}